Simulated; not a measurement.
{"formula": "CaCo(CO3)2", "space_group": "R-3", "property": "dielectric response", "method": {"name": "r²SCAN+U (U = 2.3 eV on Co) finite displacements for the vibrations and the Born charges, by forces and Berry phases, and HSE06 perturbation theory for the electronic permittivity, at 0 K, in its magnetic order and averaged over that order's domains", "program": "dft", "known_error": "In our tests of this method on magnetic insulators in which HSE06 gave a value, most of them with a U, the electronic permittivity was typically 5% from the measured one (12 crystals, whose mean errors reached 10%), and the static one typically 7% (15, many measured at room temperature, whose mean errors reached 21%)."}, "notes": ["Perturbation theory here doesn't take r²SCAN with spin, so the electronic permittivity is HSE06's, on the same structure.", "The indices and the reflectance, at normal incidence, hold well below the gap and above the vibrations, and the polarisability is by Clausius and Mossotti's relation. A single permittivity is a mean over directions, and the single index and the reflectance follow from the mean electronic permittivity. The principal indices are listed lowest first, and the birefringence is their spread.", "Tensors have x along a and y in the plane of a and b, and a Born tensor is that of the atom at its site's listed position, with a row for each direction of the field.", "The listed frequencies are harmonic, at Γ and transverse, with each degenerate set given once. Stability away from Γ wasn't calculated.", "The remaining notes are on the crystal's structure and ground state.", "In our tests on oxides, the gap in r²SCAN with a U missed measured ones by 0.5 eV on average, and was about as often too wide as too narrow.", "r²SCAN+U can choose the wrong magnetic order, or give one to a crystal that really has none."], "structure": {"cell": {"a": 4.83, "c": 15.932}, "sites": [["Ca", "3a", 0, 0, 0], ["Co", "3b", 0, 0, 0.5], ["C", "6c", 0, 0, 0.2423], ["O", "18f", 0.0244, 0.2775, 0.2434]], "relaxed_in": "r²SCAN+U (U = 2.3 eV on Co)", "starting_structure": "a calculated one from the Alexandria database"}, "values": {"static_permittivity": 7.92, "electronic_permittivity": 2.87, "ionic_permittivity": 5.05, "refractive_index": 1.69, "principal_refractive_indices": [1.556, 1.758, 1.758], "birefringence": 0.202, "reflectance_below_the_gap": 0.066, "electronic_polarisability_Å3_per_formula_unit": 9.83, "static_permittivity_tensor": [[8.23, 0, 0], [0, 8.23, 0], [0, 0, 7.29]], "electronic_permittivity_tensor": [[3.09, 0, 0], [0, 3.09, 0], [0, 0, 2.42]], "born_charges_e": [{"site": "Ca", "mean": 2.52, "tensor": [[2.47, 0.17, 0], [-0.17, 2.47, 0], [0, 0, 2.62]]}, {"site": "Co", "mean": 2.34, "tensor": [[2.46, -0.23, 0], [0.23, 2.46, 0], [0, 0, 2.11]]}, {"site": "C", "mean": 2.34, "tensor": [[3.34, 0.19, 0], [-0.19, 3.34, 0], [0, 0, 0.33]]}, {"site": "O", "mean": -1.59, "tensor": [[-1.44, 0.46, 0.21], [0.57, -2.43, 0.13], [0.18, 0.09, -0.9]]}], "infrared_active_frequencies_cm-1": [143, 146, 224, 257, 316, 336, 725, 856, 1096, 1408], "permittivity_that_each_adds": [1.31, 1.24, 0.38, 0.0, 1.24, 0.35, 0.01, 0.03, 0.0, 0.49], "other_optical_frequencies_cm-1": [179, 231, 298, 367, 718, 862, 1096, 1422], "highest_polar_longitudinal_frequency_cm-1": 1571}, "ground_state": {"method": "r²SCAN+U", "program": "dft", "energy_above_hull_meV_per_atom": 3, "magnetic_order": "antiferromagnetic"}, "notes_on_the_results": {"notes": ["Of the 5.05 that the ions add to the mean permittivity, 1.31 comes from the vibration at 143 cm⁻¹ (kinetic energy 64% O and 30% Ca), 1.24 from that at 316 cm⁻¹ (57% O, 19% Co and 18% Ca) and 1.24 from that at 146 cm⁻¹ (65% O, 19% Co and 13% Ca). The polar vibrations' mean frequency, weighted by what each adds and taken over inverse squares, is 186 cm⁻¹.", "The lowest optical vibration's kinetic energy is 64% O and 30% Ca, and the highest one's 75% C and 25% O.", "The structure's symmetry forbids piezoelectricity.", "For comparison, the crystal was relaxed again and calculated wholly in PBEsol, with a U of 3.32 eV on Co. Its volume there is 1.1% smaller. Its gap on the k-mesh is then 2.77 eV. That gives a mean electronic permittivity of 3.25 and a static one of 8.55, with the lowest vibration at 143 cm⁻¹. That relaxation, and any run in PBEsol with phonons or Berry phases, count in this record's times, but not in its values."]}, "run_times": {"this_property": ["r²SCAN+U finite-difference Γ-point phonons with their ground state (20 atoms, 40 k-points, spin-polarised): 32 min on 16 vCPUs (AMD EPYC).", "r²SCAN+U single point with Berry-phase polarisation, 31 runs (20 atoms, 60 k-points, spin-polarised): 10 to 23 s each on 16 vCPUs (AMD EPYC), summing to 8.8 min.", "HSE06 single point (20 atoms, 18 k-points, spin-polarised): 2.6 min on 16 vCPUs (AMD EPYC).", "HSE06 DFPT permittivity and Born charges with their ground state (20 atoms, 18 k-points, further k-points of its own for the field's response, spin-polarised): 4.1 min on 16 vCPUs (AMD EPYC).", "PBEsol+U single point, 4 runs (20 atoms, spin-polarised): from 9 s (24 k-points, light settings) to 17 s (40 k-points) on 4 vCPUs (AMD EPYC), summing to 53 s.", "PBEsol+U single point (20 atoms, 192 k-points, spin-polarised): 21 s on 16 vCPUs (AMD EPYC).", "PBEsol+U search for the lowest filling of the orbitals, 2 runs (20 atoms, 18 k-points, spin-polarised, light settings): 8 to 9 s each on 4 vCPUs (AMD EPYC).", "PBEsol+U relaxation (20 atoms, 40 k-points, spin-polarised, 6 steps): 16 s on 16 vCPUs (AMD EPYC).", "PBEsol+U single point with band energies, 3 runs (20 atoms, 192 k-points, spin-polarised): from 19 s (bands at 15 k-points) to 34 s (bands at 186 k-points) on 16 vCPUs (AMD EPYC), summing to 78 s.", "PBEsol+U DFPT Γ-point phonons, permittivity and Born charges with their ground state (20 atoms, 80 k-points, 160-point k-mesh for the field's response in a reduced basis, spin-polarised): 48 min on 16 vCPUs (AMD EPYC).", "Together these used 26 vCPU-hours."]}}